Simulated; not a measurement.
{"material": "LaGa₀.₂₅In₀.₇₅O₃/KNbO₃ on LaGa₀.₂₅In₀.₇₅O₃(001)", "family": "junctions of perovskite oxides", "design": {"substrate": "LaGa0.25In0.75O3", "face": "001", "first": "LaGa0.25In0.75O3", "second": "KNbO3"}, "junction": "LaGa₀.₂₅In₀.₇₅O₃/KNbO₃ on LaGa₀.₂₅In₀.₇₅O₃(001)", "structure": "perovskite", "substrate": "LaGa₀.₂₅In₀.₇₅O₃", "face": "(001)", "method": {"program": "dft", "version": "0.2.0 for most permittivities and relaxations of superlattices", "settings": "PAW at 520 eV. Each layer is relaxed in r²SCAN as a strained bulk crystal. Its band edges are those of a dielectric-dependent hybrid, which is PBE0 with its share of exact exchange set once to the inverse of the layer's electronic permittivity in r²SCAN. r²SCAN adds the shifts from a finer k-mesh and from spin–orbit coupling. The potentials at the atoms of an r²SCAN superlattice line up the two layers, whose middles are held while the interfaces relax, and the barriers are the mean of its two interfaces'."}, "check_against_measurements": {"summary": "The barrier for holes was compared with five measured junctions (Schafranek et al., 2011; Treske et al., 2015; Baniecki et al., 2017; Kim et al., 2019; Hoffmann et al., 2026), which are too few for a verdict. Two of the five are photoemission values that their authors think 0.3 and 0.4 eV too small, and two more junctions were left out since laboratories disagree. Its mean error was 0.58 eV in a value, more than the measured values' mean size of 0.34 eV, and 0.43 eV in a change between two junctions, which beats predicting no change (0.73 eV) only through one of the five. Two barriers calculated as 1.1 eV were measured as 0.16 and 0.30 eV, and one calculated as −0.54 eV as 0.15 eV. HSE06, which hadn't been chosen beforehand, did better on the same five, with 0.37 eV in a value and 0.16 eV in a change. The barrier for electrons did worse than predicting no change, with a mean error of 1.2 eV on six junctions, whose values were derived from valence offsets and gaps, or from tunnelling fits that their authors call underestimates (Kim et al., 2017 and 2019; Cho et al., 2021). Alloys and the gaps are unchecked.", "properties": {"barrier for holes": {"bar": "missed, with too few cases, an error in a change of 0.43 eV, against a bar of 0.35 and 0.73 for predicting no change, and an error in a value of 0.58 eV, against a bar of 0.17", "least_change_taken_as_resolved": "0.75 eV"}}, "failed": {"barrier for electrons": "an error in a change of 0.83 eV, against a bar of 0.13 and 0.27 for predicting no change"}}, "warnings": "An alloy is one small ordered cell, the interfaces are undoped, and the atoms don't vibrate. Whether a layer could be grown, or would relax its strain, separate or take another structure, is untested. Each bulk layer keeps a centre of inversion, so a ferroelectric is calculated unpolarised. The superlattice's free planes can polarise. In five junctions with a titanate, barring their moves in the plane changed the r²SCAN line-up by up to 0.05 eV. Relaxed in the DFT code's r²SCAN, eleven alloys' lattice constants lay from 0.1% below to 0.8% above the interpolated ones, so an alloy's strains can be out by that much. Two B cations in equal amounts are in rock-salt order, whose gap may be far from a random alloy's. The layers share an AO plane at one interface and a BO₂ plane at the other, and the barriers are the mean of the two. Those planes leave no charge even where the cations' valences differ, so any electron gas is left out.", "definitions": "The barrier for electrons is the second layer's conduction edge less the first's, and that for holes is the first's valence edge less the second's. Of the four methods, the last is the result, and the only one that the check against measurements speaks of. The substrate only sets the lattice in the plane. Strain is positive under tension, against a lattice that in an alloy is interpolated linearly between calculated ones.", "barriers_from_the_first_layer_into_the_second_eV": {"r²SCAN": {"electrons": -1.876, "holes": 0.099}, "HSE06": {"electrons": -1.881, "holes": 0.128}, "dielectric-dependent hybrid": {"electrons": -1.962, "holes": -0.164}, "that hybrid with spin–orbit coupling": {"electrons": -2.0, "holes": -0.161}}, "calculated_alignment": "straddling (type I)", "layers": [{"material": "LaGa₀.₂₅In₀.₇₅O₃", "is_an_ordered_model_of_an_alloy": true, "strains_along_the_cell_vectors_in_the_plane_percent": [0.0, 0.0], "principal_strains_in_the_plane_percent": [0.0, 0.0], "strain_along_the_growth_percent": 0.32, "mean_bonds_A": {"In–O": 2.158, "Ga–O": 2.026}, "mean_B_O_B_angles_degrees": {"in the plane": 147.5, "across the plane": 146.1}, "electronic_permittivity_r2scan": 4.52, "share_of_exact_exchange": 0.221, "orbitals_of_the_edges_r2scan": {"valence": {"O 2p": 0.925, "In 4d": 0.058, "La 5d": 0.006, "La 4f": 0.008}, "conduction": {"O 2s": 0.25, "O 2p": 0.158, "In 5s": 0.284, "Ga 4s": 0.077, "La 5s": 0.021, "La 6s": 0.193, "La 5d": 0.007, "La 4f": 0.009}}, "gap_eV": {"r²SCAN": 3.609, "HSE06": 4.452, "dielectric-dependent hybrid": 4.913, "that hybrid with spin–orbit coupling": 4.912}, "structure_before_relaxing_A": {"symbols": ["O", "O", "O", "O", "O", "O", "O", "O", "O", "O", "O", "O", "In", "In", "In", "Ga", "La", "La", "La", "La"], "cell": [[5.756, 0.0, 0.0], [0.0, 5.756, 0.0], [0.0, 0.0, 8.141]], "positions": [[1.2951, 1.5829, -0.203505], [4.1731, 1.2951, 0.203505], [1.5829, 4.4609, -0.203505], [4.4609, 4.1731, 0.203505], [0.287828, 0.0, 2.03525], [2.590172, 2.878, 2.03525], [1.2951, 1.5829, 4.274005], [4.1731, 1.2951, 3.866995], [1.5829, 4.4609, 4.274005], [4.4609, 4.1731, 3.866995], [-0.287828, 0.0, 6.10575], [3.165828, 2.878, 6.10575], [0.0, 0.0, 0.0], [2.878, 2.878, 0.0], [0.0, 0.0, 4.0705], [2.878, 2.878, 4.0705], [2.878, 0.0, 2.03525], [0.0, 2.878, 2.03525], [2.878, 0.0, 6.10575], [0.0, 2.878, 6.10575]]}, "structure_after_relaxing_A": {"symbols": ["O", "O", "O", "O", "O", "O", "O", "O", "O", "O", "O", "O", "In", "In", "In", "Ga", "La", "La", "La", "La"], "cell": [[5.756, 0.0, 0.0], [0.0, 5.756, 0.0], [0.027884, 0.03231, 8.167212]], "positions": [[1.16166, 1.778268, 7.682358], [4.00553, 1.134939, 0.461096], [1.778354, 4.653371, 7.706116], [4.622224, 4.010042, 0.484854], [0.602873, 0.21489, 2.056796], [2.301859, 3.076551, 2.148162], [1.284093, 1.748433, 4.506784], [4.025729, 1.268869, 3.656734], [1.758155, 4.519441, 4.510478], [4.499792, 4.039877, 3.660428], [5.181011, -0.18258, 6.110416], [3.482026, 2.711759, 6.019049], [-0.0, -0.0, -0.0], [2.878, 2.878, -0.0], [0.013942, 0.016155, 4.083606], [2.891942, 2.894155, 4.083606], [2.948597, -0.261234, 2.097097], [-0.058057, 2.645792, 2.093507], [2.835287, 0.293544, 6.070115], [0.085941, 3.142518, 6.073705]]}}, {"material": "KNbO₃", "is_an_ordered_model_of_an_alloy": false, "strains_along_the_cell_vectors_in_the_plane_percent": [1.84, 1.84], "principal_strains_in_the_plane_percent": [1.84, 1.84], "strain_along_the_growth_percent": -0.66, "mean_bonds_A": {"Nb–O": 2.018}, "mean_B_O_B_angles_degrees": {"in the plane": 180.0, "across the plane": 180.0}, "electronic_permittivity_r2scan": 5.84, "share_of_exact_exchange": 0.171, "orbitals_of_the_edges_r2scan": {"valence": {"O 2p": 1.0}, "conduction": {"Nb 4d": 1.0}}, "gap_eV": {"r²SCAN": 1.832, "HSE06": 2.699, "dielectric-dependent hybrid": 2.787, "that hybrid with spin–orbit coupling": 2.751}, "structure_before_relaxing_A": {"symbols": ["O", "O", "O", "O", "O", "O", "O", "O", "O", "O", "O", "O", "Nb", "Nb", "Nb", "Nb", "K", "K", "K", "K"], "cell": [[5.756, 0.0, 0.0], [0.0, 5.756, 0.0], [0.0, 0.0, 7.905044]], "positions": [[1.2951, 1.5829, -0.197654], [4.1731, 1.2951, 0.197654], [1.5829, 4.4609, -0.197654], [4.4609, 4.1731, 0.197654], [0.287759, 0.0, 1.976261], [2.590241, 2.878, 1.976261], [1.2951, 1.5829, 4.150176], [4.1731, 1.2951, 3.754868], [1.5829, 4.4609, 4.150176], [4.4609, 4.1731, 3.754868], [-0.287759, 0.0, 5.928783], [3.165759, 2.878, 5.928783], [0.0, 0.0, 0.0], [2.878, 2.878, 0.0], [0.0, 0.0, 3.952522], [2.878, 2.878, 3.952522], [2.878, 0.0, 1.976261], [0.0, 2.878, 1.976261], [2.878, 0.0, 5.928783], [0.0, 2.878, 5.928783]]}, "structure_after_relaxing_A": {"symbols": ["O", "O", "O", "O", "O", "O", "O", "O", "O", "O", "O", "O", "Nb", "Nb", "Nb", "Nb", "K", "K", "K", "K"], "cell": [[5.756, 0.0, 0.0], [0.0, 5.756, 0.0], [0.0, 0.0, 7.938916]], "positions": [[1.438973, 1.438991, 7.938644], [4.316973, 1.439009, 0.000272], [1.439027, 4.316991, 7.938644], [4.317027, 4.317009, 0.000272], [0.000407, -7e-06, 1.984729], [2.877593, 2.877993, 1.984729], [1.438973, 1.438991, 3.96973], [4.316973, 1.439009, 3.969186], [1.439027, 4.316991, 3.96973], [4.317027, 4.317009, 3.969186], [5.755593, 7e-06, 5.954187], [2.878407, 2.878007, 5.954187], [-0.0, 0.0, 0.0], [2.878, 2.878, 0.0], [-0.0, 0.0, 3.969458], [2.878, 2.878, 3.969458], [2.877981, 3e-06, 1.984729], [1.9e-05, 2.878003, 1.984729], [2.878019, -3e-06, 5.954187], [-1.9e-05, 2.877997, 5.954187]]}}], "superlattice": {"thicknesses_A": {"KNbO₃": 21.8, "LaGa₀.₂₅In₀.₇₅O₃": 26.5}, "atoms_held": [1, 3, 6, 8, 11, 14, 17, 20, 23, 26, 29, 31, 34, 36, 39, 42, 45, 48, 51, 53, 56, 59, 63, 66, 70, 73, 76, 79, 82, 85, 89, 92, 95, 98, 102, 105, 108, 111, 115, 118], "structure_before_relaxing_A": {"symbols": ["O", "O", "O", "O", "O", "O", "O", "O", "O", "O", "O", "O", "O", "O", "O", "O", "O", "O", "O", "O", "O", "O", "O", "O", "O", "O", "O", "O", "O", "O", "O", "O", "O", "Nb", "Nb", "Nb", "Nb", "Nb", "Nb", "Nb", "Nb", "Nb", "Nb", "Nb", "K", "K", "K", "K", "K", "K", "K", "K", "K", "K", "K", "O", "O", "O", "O", "O", "O", "O", "O", "O", "O", "O", "O", "O", "O", "O", "O", "O", "O", "O", "O", "O", "O", "O", "O", "O", "O", "O", "O", "O", "O", "O", "O", "O", "O", "O", "O", "O", "O", "O", "In", "In", "In", "In", "In", "In", "In", "In", "In", "In", "Ga", "Ga", "Ga", "La", "La", "La", "La", "La", "La", "La", "La", "La", "La", "La", "La", "La"], "cell": [[5.756, 0.0, 0.0], [0.0, 5.756, 0.0], [0.090623, 0.105007, 48.375458]], "positions": [[1.529596, 1.543999, 48.375186], [1.438973, 1.438991, 7.938644], [1.438973, 1.438991, 15.87756], [4.316973, 1.439009, 7.939188], [4.316973, 1.439009, 15.878104], [1.52965, 4.421998, 48.375186], [1.439027, 4.316991, 7.938644], [1.439027, 4.316991, 15.87756], [4.317027, 4.317009, 7.939188], [4.317027, 4.317009, 15.878104], [5.756407, 5.755993, 1.984729], [5.756407, 5.755993, 9.923645], [5.756407, 5.755993, 17.862561], [2.877593, 2.877993, 1.984729], [2.877593, 2.877993, 9.923645], [2.877593, 2.877993, 17.862561], [1.438973, 1.438991, 3.96973], [1.438973, 1.438991, 11.908646], [1.438973, 1.438991, 19.847562], [4.316973, 1.439009, 3.969186], [4.316973, 1.439009, 11.908102], [4.316973, 1.439009, 19.847018], [1.439027, 4.316991, 3.96973], [1.439027, 4.316991, 11.908646], [1.439027, 4.316991, 19.847562], [4.317027, 4.317009, 3.969186], [4.317027, 4.317009, 11.908102], [4.317027, 4.317009, 19.847018], [5.755593, 5.756007, 5.954187], [5.755593, 5.756007, 13.893103], [2.878407, 2.878007, 5.954187], [2.878407, 2.878007, 13.893103], [2.878407, 2.878007, 21.832019], [-0.0, 0.0, -0.0], [5.756, 5.756, 7.938916], [5.756, 5.756, 15.877832], [2.878, 2.878, 7.938916], [2.878, 2.878, 15.877832], [5.756, 5.756, 3.969458], [5.756, 5.756, 11.908374], [5.756, 5.756, 19.84729], [2.878, 2.878, 3.969458], [2.878, 2.878, 11.908374], [2.878, 2.878, 19.84729], [2.877981, 5.756003, 1.984729], [2.877981, 5.756003, 9.923645], [2.877981, 5.756003, 17.862561], [5.756019, 2.878003, 1.984729], [5.756019, 2.878003, 9.923645], [5.756019, 2.878003, 17.862561], [2.878019, 5.755997, 5.954187], [2.878019, 5.755997, 13.893103], [5.755981, 2.877997, 5.954187], [5.755981, 2.877997, 13.893103], [5.755981, 2.877997, 21.832019], [1.140747, 1.754036, 23.388968], [1.168631, 1.786346, 31.55618], [1.196515, 1.818656, 39.723392], [4.012501, 1.143016, 24.334918], [4.040385, 1.175326, 32.50213], [4.068269, 1.207636, 40.669342], [4.00553, 1.134939, 0.461096], [1.757441, 4.629138, 23.412726], [1.785325, 4.661449, 31.579938], [1.813209, 4.693758, 39.74715], [4.629195, 4.01812, 24.358676], [4.657079, 4.05043, 32.525888], [4.684963, 4.08274, 40.6931], [4.622224, 4.010042, 0.484854], [0.609844, 0.222968, 25.930618], [0.637728, 0.255278, 34.09783], [0.665612, 0.287588, 42.265042], [2.30883, 3.084629, 26.021984], [2.336714, 3.116939, 34.189196], [2.364598, 3.149248, 42.356408], [1.291064, 1.75651, 28.380606], [1.318948, 1.78882, 36.547818], [1.346832, 1.82113, 44.71503], [4.0327, 1.276946, 27.530556], [4.060584, 1.309256, 35.697768], [4.088468, 1.341566, 43.86498], [1.765126, 4.527518, 28.3843], [1.79301, 4.559828, 36.551512], [1.820894, 4.592138, 44.718724], [4.506763, 4.047954, 27.53425], [4.534647, 4.080264, 35.701462], [4.562531, 4.112574, 43.868674], [5.160098, 5.549188, 21.817026], [5.187982, 5.581498, 29.984238], [5.215866, 5.613808, 38.15145], [5.24375, 5.646118, 46.318662], [3.488997, 2.719836, 29.892871], [3.516881, 2.752147, 38.060083], [3.544765, 2.784456, 46.227295], [5.762971, 5.764078, 23.873822], [5.790855, 5.796388, 32.041034], [5.818739, 5.828698, 40.208246], [2.884971, 2.886078, 23.873822], [2.912855, 2.918388, 32.041034], [2.940739, 2.950698, 40.208246], [2.878, 2.878, 0.0], [5.776913, 5.780232, 27.957428], [5.804797, 5.812542, 36.12464], [5.832681, 5.844852, 44.291852], [2.898913, 2.902232, 27.957428], [2.926797, 2.934542, 36.12464], [2.954681, 2.966853, 44.291852], [2.955568, 5.502844, 25.970919], [2.983452, 5.535154, 34.138131], [3.011336, 5.567464, 42.305343], [5.704914, 2.65387, 25.967329], [5.732798, 2.68618, 34.134541], [5.760682, 2.71849, 42.301753], [2.814374, 0.269312, 21.776725], [2.842258, 0.301622, 29.943937], [2.870142, 0.333932, 38.111149], [2.898026, 0.366242, 46.278361], [0.092912, 3.150596, 29.947527], [0.120796, 3.182906, 38.114739], [0.14868, 3.215216, 46.281951]]}, "structure_after_relaxing_A": {"symbols": ["O", "O", "O", "O", "O", "O", "O", "O", "O", "O", "O", "O", "O", "O", "O", "O", "O", "O", "O", "O", "O", "O", "O", "O", "O", "O", "O", "O", "O", "O", "O", "O", "O", "Nb", "Nb", "Nb", "Nb", "Nb", "Nb", "Nb", "Nb", "Nb", "Nb", "Nb", "K", "K", "K", "K", "K", "K", "K", "K", "K", "K", "K", "O", "O", "O", "O", "O", "O", "O", "O", "O", "O", "O", "O", "O", "O", "O", "O", "O", "O", "O", "O", "O", "O", "O", "O", "O", "O", "O", "O", "O", "O", "O", "O", "O", "O", "O", "O", "O", "O", "O", "In", "In", "In", "In", "In", "In", "In", "In", "In", "In", "Ga", "Ga", "Ga", "La", "La", "La", "La", "La", "La", "La", "La", "La", "La", "La", "La", "La"], "cell": [[5.756, 0.0, 0.0], [0.0, 5.756, 0.0], [0.090623, 0.105007, 48.375458]], "positions": [[1.317587, 1.61182, 47.886819], [1.438973, 1.438991, 7.938644], [1.395025, 1.42559, 15.851826], [4.316973, 1.439009, 7.939188], [4.280227, 1.472089, 15.898426], [1.598968, 4.638516, 47.884199], [1.439027, 4.316991, 7.938644], [1.401463, 4.345313, 15.852314], [4.317027, 4.317009, 7.939188], [4.270837, 4.303017, 15.901361], [5.88515, 5.780568, 1.92444], [5.756407, 5.755993, 9.923645], [5.799864, 5.742366, 17.857536], [2.730473, 2.881114, 2.065915], [2.877593, 2.877993, 9.923645], [2.758004, 2.85923, 17.848338], [1.401346, 1.403631, 4.020401], [1.438973, 1.438991, 11.908646], [1.425364, 1.397403, 20.006013], [4.297279, 1.450724, 3.936825], [4.316973, 1.439009, 11.908102], [4.296935, 1.412621, 19.708744], [1.396157, 4.349147, 4.013059], [1.439027, 4.316991, 11.908646], [1.518891, 4.385884, 20.005682], [4.298658, 4.303824, 3.934234], [4.317027, 4.317009, 11.908102], [4.30806, 4.31287, 19.703679], [5.717536, 5.755606, 5.957899], [5.755593, 5.756007, 13.893103], [2.869068, 2.879771, 5.968829], [2.878407, 2.878007, 13.893103], [3.14078, 2.761954, 21.701892], [-0.078368, 0.01046, 0.011166], [5.756, 5.756, 7.938916], [5.929777, 5.76636, 15.870463], [2.878, 2.878, 7.938916], [3.040321, 2.888946, 15.877766], [5.929623, 5.755355, 4.00964], [5.756, 5.756, 11.908374], [5.709487, 5.943638, 19.839938], [3.052182, 2.875776, 3.936093], [2.878, 2.878, 11.908374], [2.904333, 3.092259, 19.835351], [2.917473, 5.737336, 2.005739], [2.877981, 5.756003, 9.923645], [2.90136, 5.818098, 17.819507], [5.800032, 2.860237, 2.005991], [5.756019, 2.878003, 9.923645], [5.805323, 2.934218, 17.837368], [2.925489, 5.755001, 5.976968], [2.878019, 5.755997, 13.893103], [5.794714, 2.877988, 5.979677], [5.755981, 2.877997, 13.893103], [5.780932, 3.023042, 21.875449], [1.333567, 1.588392, 23.504776], [1.168631, 1.786346, 31.55618], [1.198074, 1.821257, 39.72217], [4.074457, 1.120975, 24.206885], [4.040385, 1.175326, 32.50213], [4.075594, 1.217478, 40.681383], [4.206202, 1.216676, -0.016081], [1.899893, 4.677835, 23.571452], [1.785325, 4.661449, 31.579938], [1.815529, 4.69677, 39.750258], [4.627057, 4.04218, 24.419224], [4.657079, 4.05043, 32.525888], [4.679859, 4.091374, 40.706692], [4.581424, 4.177484, 0.021628], [0.609395, 0.203325, 25.965857], [0.637728, 0.255278, 34.09783], [0.668318, 0.293719, 42.251356], [2.333951, 3.075574, 26.06716], [2.336714, 3.116939, 34.189196], [2.367753, 3.146849, 42.352111], [1.303188, 1.754188, 28.393393], [1.318948, 1.78882, 36.547818], [1.319692, 1.832764, 44.696801], [4.050274, 1.278001, 27.522113], [4.060584, 1.309256, 35.697768], [4.067048, 1.316063, 43.897155], [1.782252, 4.526103, 28.401394], [1.79301, 4.559828, 36.551512], [1.826658, 4.60904, 44.690334], [4.532299, 4.032088, 27.553627], [4.534647, 4.080264, 35.701462], [4.578038, 4.0954, 43.902341], [5.363152, 5.703801, 21.727037], [5.188423, 5.5809, 29.992499], [5.215866, 5.613808, 38.15145], [5.348374, 5.721438, 46.313022], [3.499666, 2.713909, 29.902483], [3.516881, 2.752147, 38.060083], [3.450386, 2.830479, 46.187391], [5.826619, 5.707452, 23.890655], [5.790855, 5.796388, 32.041034], [5.818351, 5.831102, 40.202771], [2.898915, 2.881549, 23.954394], [2.912855, 2.918388, 32.041034], [2.942142, 2.952293, 40.204286], [2.860739, 2.918475, -0.048769], [5.785102, 5.773839, 27.973953], [5.804797, 5.812542, 36.12464], [5.846684, 5.836326, 44.271438], [2.922468, 2.906234, 27.978207], [2.926797, 2.934542, 36.12464], [2.918547, 2.966413, 44.280776], [2.9714, 5.514317, 25.957677], [2.983452, 5.535154, 34.138131], [3.01239, 5.565524, 42.303454], [5.742163, 2.642262, 25.982292], [5.732798, 2.68618, 34.134541], [5.755666, 2.715623, 42.307185], [2.840499, 0.294821, 21.984139], [2.845165, 0.300953, 29.946781], [2.870142, 0.333932, 38.111149], [2.919669, 0.33728, 46.260798], [0.101915, 3.150464, 29.945546], [0.120796, 3.182906, 38.114739], [0.082274, 3.167684, 46.292453]]}}, "run_times": ["r²SCAN relaxation of a strained layer in the DFT code, 4 runs (20 atoms): 29 to 121 s each on 16 vCPUs (AMD EPYC, Intel Xeon).", "r²SCAN bands and permittivity of a strained layer in the DFT code, 2 runs (20 atoms): 79 to 147 s each on 16 vCPUs (Intel Xeon).", "r²SCAN, HSE06, dielectric-dependent hybrid and spin–orbit levels of a strained layer in the DFT code, 2 runs (20 atoms): 147 to 266 s each on 16 vCPUs (Intel Xeon).", "r²SCAN relaxation of the superlattice (120 atoms): 231 s on 16 vCPUs (AMD EPYC)."]}